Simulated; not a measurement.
{"formula": "Y2NiAl8", "space_group": "P4/mmm", "property": "optical response and colour of a metal", "method": {"name": "r²SCAN", "program": "dft", "known_error": "In our tests on 21 metals, its reflectance near 633 nm missed the measured one by 4 percentage points in the median, but by 19 to 28 in copper, TiN and AuAl₂, and in an earlier test by 38 in VN."}, "notes": ["The spectrum is that of independent particles, without local fields or spin–orbit coupling. The free electrons' damping isn't calculated, but taken as 0.1 eV. The transitions between bands are smeared by 0.1 eV, and their lifetimes, which would smooth peaks and dips, are left out.", "A reflectance is a flat surface's at normal incidence, and the colour is that of its mirror reflection in daylight. They and ε are means over polarisations. The film is free-standing and has that mean ε, and the sunlight is AM1.5G. The sphere is far smaller than the wavelength, and a value for a range is a mean over photon energy.", "The lowest plasmon is taken as the first energy at which ε₁ rises through zero with an ε₂ under 2, or under 5 if that zero is sharp. The strongest peak of energy loss can lie far higher. Over 8 eV ε₁ often grazes zero, so the plasmon can be many eV wide, and another zero could have counted. Its energy hasn't been tested against measurement."], "values": {"unscreened_plasma_energy_of_free_electrons_eV": 4.94, "least_unscreened_plasma_energy_over_polarisations_eV": 3.05, "polarisation_of_plasmon_and_onset": "across c", "lowest_plasmon_eV": 15.49, "interband_onset_eV": null, "reflectance_percent": {"450 nm": 59, "550 nm": 57, "633 nm": 55, "650 nm": 55}, "permittivity_at_633_nm": {"ε1": 6.2, "ε2": 26}, "interband_ε2": {"0.5 eV": 25, "0.75 eV": 26, "1 eV": 22, "1.25 eV": 19, "1.5 eV": 24, "2 eV": 26, "3 eV": 20, "5 eV": 8.5}, "colour_CIELAB": {"L*": 80, "a*": -1, "b*": -2, "C*": 2}, "sunlight_absorbed_by_an_opaque_piece_percent": 42, "daylight_through_a_10_nm_film_percent": 16, "width_of_hyperbolic_range_eV": 0.0, "absorption_of_a_small_sphere_in_water_um2_per_um3": {"400 to 700 nm": 10, "700 to 1350 nm": 5.3}, "mean_interband_ε2_from_800_to_2500_nm": 23}, "structure": {"cell": {"a": 4.219, "c": 11.044}, "sites": [["Y", "2g", 0, 0, 0.3082], ["Ni", "1a", 0, 0, 0], ["Al", "2e", 0, 0.5, 0.5], ["Al", "2h", 0.5, 0.5, 0.3026], ["Al", "4i", 0, 0.5, 0.1184]], "relaxed_in": "r²SCAN", "starting_structure": "a calculated one from the Alexandria database"}, "ground_state": {"method": "r²SCAN", "program": "dft", "energy_above_hull_meV_per_atom": 34, "magnetic_order": "none"}, "notes_on_the_results": {"notes": ["The free electrons' plasma energy is 4.94 eV (5.6 across c and 3.1 along c). The plasmon is given for light polarised across c, where the crystal conducts best. That polarisation's ε₁ first rises through zero at 1.15 eV, but with an ε₂ of 17 that is too damped to count as a plasmon. The lowest zero that is sharp, or has little loss, is the plasmon at 15.49 eV.", "Up to 8 eV, the mean ε₂ of the transitions between bands has a local peak of 27 at 2.2 eV. For light polarised across c, the ε₂ of the transitions between bands is already over 1 at 0.3 eV, the lowest energy that is looked at, so no onset is given. A clear window, in which it stays under 1 just above the plasmon, is looked for only where the plasmon lies under 5 eV.", "Between 0.5 and 5 eV, a small sphere of it in water absorbs with its most prominent peak at 1.16 eV, where its cross-section for each volume is 6.1 μm² per μm³ and ε is 0.43 + 17i for the polarisation that absorbs most. By 5 eV that cross-section has risen further, to 60. The sphere's plasmon needs ε₁ near −3.5 and a small ε₂.", "From 0.37 eV to 1.15 eV, ε₁ is negative for one polarisation and positive for another, and that is the widest of several such stretches. But to count as hyperbolic it has to be larger in size than ε₂ in both, and no such range is 0.05 eV wide. Within that stretch it comes nearest at 0.55 eV, where ε is −81 + 29i across c and 21 + 59i along c."]}, "run_times": {"this_property": ["r²SCAN single point with independent-particle optics (11 atoms, 300 k-points, 73 empty bands): 7.4 min on 4 vCPUs (AMD EPYC)."]}}